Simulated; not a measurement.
{"formula": "CaNiGe2", "space_group": "Cmcm", "property": "surface energy and work function", "of": {"face": "(1 0 0)", "termination": "CaNiGe2, with CaNiGe2 at 2.10 Å beneath it as cut"}, "method": {"name": "r²SCAN on a slab", "program": "dft", "known_error": "In our r²SCAN tests, work functions were 0.2 eV too low on average and up to 0.7 (37 faces of 16 crystals), and five elements' mean surface energies within 21% of measurement; compounds' are untested."}, "notes": ["The slab has no spin, so any moment that Ni would take up at the face is left out.", "The surface stress is rough: in our test on one face of a metal, it went from 0.8 to 1.9 N/m with the mesh and the thickness.", "The cut breaks 23.1 Ca–Ge (3.13 to 3.33 Å), 11.6 Ca–Ni (3.16 Å) and 5.8 Ni–Ge (2.43 Å) bonds per nm², for the two new faces together.", "The slab is bare and stoichiometric. A learned potential (PET-OMat) chose its cut and starting positions, from which r²SCAN relaxed it. A reconstruction may have been missed, and no other thickness was tried."], "caution": "The crystal's structure or ground state is in some doubt; see the notes after the results.", "structure": {"cell": {"a": 4.211, "b": 17.066, "c": 4.054}, "sites": [["Ca", "4c", 0, 0.1083, 0.25], ["Ni", "4c", 0, 0.3211, 0.25], ["Ge", "4c", 0, 0.457, 0.25], ["Ge", "4c", 0, 0.7505, 0.25]], "relaxed_in": "r²SCAN", "starting_structure": "a calculated one from the Materials Project", "slab": {"atoms": 40, "thickness_A": 10.5, "surface_cell": {"a": 4.05, "b": 17.07, "gamma": 90.0}}}, "values": {"surface_energy_J_per_m2": 1.05, "work_function_eV": 3.75, "tensile_surface_stress_averaged_over_directions_N_per_m": 0.9, "outer_atoms_move_out_from_slab_middle_A": {"Ca": -0.12, "Ge": {"least": 0.08, "greatest": 0.2}, "Ni": -0.12}}, "ground_state": {"method": "r²SCAN", "program": "dft", "energy_above_hull_meV_per_atom": 0, "magnetic_order": "none"}, "notes_on_the_results": {"notes": ["The remaining notes are on the crystal's structure and ground state.", "Learned potentials relaxed some other structures of this formula and put them higher, and DFT didn't calculate them, so one may still be lower."]}, "run_times": {"this_property": ["The learned potential PET-OMat, first guess at the structure, which DFT may not use (8 atoms): 16 s on 4 vCPUs (AMD EPYC).", "The learned potential PET-OMat, screening and relaxations of candidate slabs, 3 runs (at most 112 atoms): from 27 s (1 face) to 3.2 min (14 faces) on 16 vCPUs, summing to 4.2 min.", "r²SCAN relaxation in a fixed cell, 3 runs (cell with vacuum, 5 steps): from 34 s (24 atoms, 45 k-points) to 59 s (40 atoms, 27 k-points) on 16 vCPUs (AMD EPYC), summing to 2.3 min.", "r²SCAN single point, 6 runs: from 20 s (8 atoms, 1,736 k-points) to 56 s (40 atoms, 56 k-points, cell with vacuum) on 16 vCPUs (AMD EPYC), summing to 3.9 min.", "Together these used 2.8 vCPU-hours.", "These runs were for 3 cuts of its faces together."]}}